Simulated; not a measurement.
{"subject": "Segregation of Mg to the coincidence interface of Ir(111) with Al-terminated α-Al2O3(0001)", "series": ["Guests at the coincidence interface of Ir(111) with Al-terminated α-Al2O3(0001), in which the guest changes", "Mg at the interfaces of Ir (fcc), in which the other material or the faces that meet changes"], "method": "Plane-wave PAW r²SCAN, at a cutoff of 570 eV, with no spin–orbit coupling, zero-point energy or entropy. The periodic cell has 152 sites and one guest for every 0.77 nm² of the interface, 9.4 Å from its images. Its size is fixed, and its second interface, whose atoms are held, is 13.1 Å away across the Ir. The learned potential PET-MAD proposed forms at the interface from 19 starts. r²SCAN relaxed 6 of those forms, mostly the likeliest to be lowest. The perfect crystal, in a cell of 108 sites, was searched likewise. The starts had the guest both on sites and in holes, and an atom that it replaces goes to the perfect crystal. A guest beside a vacancy wasn't tried, and a large one may lie lower there. Nor was it tried on the sites of the Al2O3 or inside that, where it may lie lower. Relaxations ran to 0.015 eV/Å, looser than the program's default, on 6 k-points with a Gaussian smearing of 0.25 eV. Each energy is a single point on 36 k-points, at a smearing of 0.15 eV, with a search for lower electronic states, extrapolated to no smearing. In those the program solves a few k-points and interpolates to the rest, which isn't its default, and the search's trials take a coarser mesh. The other cells' meshes are about as dense. The other methods are such single points on r²SCAN's lowest structures, scaled to their own volume of Ir: PBEsol (510 eV, lengths × 0.9959) and RPBE (510 eV, lengths × 1.011). Neighbours are an element's atoms up to 1.25 times as far as its nearest. A Bader charge is left out where the program warned that the basins are ill-defined. A segregation energy is a form's energy less that of the guest's lowest form in the perfect crystal, so a negative one means that the interface binds it. Whether the guest would dissolve or precipitate isn't tested.", "known_errors": "In our tests on 6 cases at interfaces, twice the area moved the lowest segregation energy by 0.04 eV on average (8% of the mean size, and at most 0.11 eV), and the change in the work of separation by 0.07 eV on average (8% of the mean size, and at most 0.18 eV). Harder searches on other potentials found a form over 0.05 eV lower, in the bulk or at the interface, in none of 20 random cases, and on the faces in 4 of 20. None of those tests had a compound wire or SiO2. ", "lab_check": "Too few measurements could be compared to pass or fail our segregation energies at interfaces. Against the only one, a loosely measured enthalpy at Al's interface with Al₂O₃, r²SCAN bound the guest too weakly, by 57% of the measured size.", "clean_interface": {"method": "r²SCAN", "surface_cells_of_wire_and_partner": [3, 1], "angle_between_their_shortest_lattice_vectors_deg": 30.0, "wire_strain_percent": 0, "partner_principal_strains_percent": [-1.1, -1.1], "wire_thickness_A": 13.1, "partner_thickness_A": 9.6, "wire_atoms_in_a_full_layer": 12, "wire_atoms_added_at_the_interface": 0, "wires_outer_layers": [{"atoms": 12, "spacing_from_the_partners_first_layer_A": 2.04}], "pairs_across_the_interface": {"Ir-Al": {"shortest_A": 2.61, "within_3.14_A": {"pairs_per_nm2": 15.6, "mean_A": 2.61}}, "Ir-O": {"shortest_A": 2.55}}, "work_of_separation_J_m2": 1.23, "work_of_parting_one_layer_within_the_wire_J_m2": 4.98, "found_by": "learned potentials' searches over translations and the number of the wire's atoms, with the lowest forms relaxed in r²SCAN. The orientation and termination were chosen, and the interface was kept sharp.", "works_between_the_materials": "They're of this form in a slab with the oxide's far face bare, since a second interface raises them."}, "in_the_perfect_crystal": [{"form": "in place of Ir", "r²SCAN": {"site_without_the_guest": {"neighbours": "12 Ir at a mean 2.72 Å", "Voronoi_volume_A3": 14.2}, "guest_to_neighbours_A": {"Ir": [2.73, 2.73, 2.73, 2.73, 2.73, 2.73, 2.73, 2.73, 2.73, 2.73, 2.73, 2.73]}, "guest_Voronoi_volume_A3": 14.4, "largest_move_of_the_host_A": 0.02, "guest_Bader_charge_e": 1.64}}], "at_the_interface": [{"form": "in place of Ir, 3.2 Å from the plane (the tightest site)", "such_places_per_nm2": 5.21, "r²SCAN": {"site_without_the_guest": {"neighbours": "12 Ir at a mean 2.71 Å", "Voronoi_volume_A3": 14.0}, "guest_to_neighbours_A": {"Ir": [2.67, 2.68, 2.68, 2.71, 2.71, 2.71, 2.72, 2.72, 2.72, 2.72, 2.72, 2.72]}, "guest_Voronoi_volume_A3": 14.0, "largest_move_of_the_host_A": 0.03, "guest_Bader_charge_e": 1.65, "segregation_energy_eV": -0.56}}, {"form": "in place of Ir, 3.2 Å from the plane", "such_places_per_nm2": 5.21, "r²SCAN": {"site_without_the_guest": {"neighbours": "12 Ir at a mean 2.72 Å", "Voronoi_volume_A3": 14.2}, "guest_to_neighbours_A": {"Ir": [2.71, 2.71, 2.71, 2.72, 2.72, 2.72, 2.72, 2.72, 2.72, 2.79, 2.79, 2.79]}, "guest_Voronoi_volume_A3": 14.4, "largest_move_of_the_host_A": 0.06, "segregation_energy_eV": -0.54}}, {"form": "in place of Ir, 1.0 Å from the plane (the roomiest site)", "such_places_per_nm2": 15.62, "r²SCAN": {"site_without_the_guest": {"neighbours": "1 O at a mean 2.55 Å, 1 Al at a mean 2.61 Å and 9 Ir at a mean 2.72 Å", "Voronoi_volume_A3": 14.5}, "guest_off_that_site_A": 0.37, "guest_to_neighbours_A": {"O": [2.12], "Al": [2.59], "Ir": [2.66, 2.67, 2.74, 2.76, 2.89, 2.9, 2.93, 2.94, 3.05]}, "guest_Voronoi_volume_A3": 15.0, "largest_move_of_the_host_A": 0.15, "guest_Bader_charge_e": 1.65, "segregation_energy_eV": -0.53}}, {"form": "in place of Ir, 3.2 Å from the plane", "such_places_per_nm2": 5.21, "r²SCAN": {"site_without_the_guest": {"neighbours": "12 Ir at a mean 2.71 Å", "Voronoi_volume_A3": 14.0}, "guest_to_neighbours_A": {"Ir": [2.68, 2.68, 2.68, 2.71, 2.71, 2.71, 2.72, 2.72, 2.72, 2.72, 2.72, 2.72]}, "guest_Voronoi_volume_A3": 14.0, "largest_move_of_the_host_A": 0.03, "guest_Bader_charge_e": 1.65, "segregation_energy_eV": -0.46}}, {"form": "interstitial, 0.6 Å from the plane, towards the Al2O3", "such_places_per_nm2": 5.21, "r²SCAN": {"nearest_site_of_the_clean_cell_A": 1.75, "guest_to_neighbours_A": {"O": [1.9, 1.9, 1.9], "Al": [2.48, 2.78, 2.78, 2.78], "Ir": [2.49, 2.49, 2.49]}, "guest_Voronoi_volume_A3": 10.6, "largest_move_of_the_host_A": 0.4, "guest_Bader_charge_e": 1.67, "segregation_energy_eV": -0.15}}, {"form": "interstitial, 0.5 Å from the plane, towards the Al2O3", "such_places_per_nm2": 5.21, "r²SCAN": {"nearest_site_of_the_clean_cell_A": 1.85, "guest_to_neighbours_A": {"O": [1.95, 1.95, 1.95], "Al": [2.3, 2.77, 2.77, 2.77], "Ir": [2.46, 2.46, 2.46]}, "guest_Voronoi_volume_A3": 10.6, "largest_move_of_the_host_A": 0.4, "guest_Bader_charge_e": 1.66, "segregation_energy_eV": 0.83}}], "lowest_form": {"segregation_energy_eV": {"r²SCAN": -0.56, "PBEsol": -0.48, "RPBE": -0.47}, "agreement": "The methods agree on the sign. In r²SCAN, PBEsol and RPBE the interface binds the guest. They span 0.09 eV, or 16% of the largest."}, "cohesion": {"method": "The cell is parted between its two materials by 13 Å of vacuum, with a dipole correction, and relaxed. The change in the work of separation is the guest's energy on the faces less that in its lowest form at the interface (Rice and Wang's measure), so a positive one strengthens it and a negative one embrittles it. This is ideal brittle parting, with no plasticity, and it matters only as far as the guest gathers there. r²SCAN relaxed 2 of the potential's forms on the faces. The two materials stay joined at the cell's second interface.", "lab_check": "This sort missed its lab check, of the sign of a guest's effect on adhesion. With the guest in the lowest form that counted on either face, r²SCAN (in some cases r²SCAN+rVV10) had the right sign in 12 of 13 cases where it lowers a measured adhesion, and in 6 of 11 where it raises one (3 of 11 before we found values on oxides' faces unsound, and stopped counting them). With the guest kept on the wire's face those were 9 of 13 and 9 of 11. Most of the measurements are loose, and a bare face can be far more reactive than a real one.", "with_the_guest_on_the_face_of_the_wire": {"form": "in place of Ir, 0.5 Å beyond the outermost plane of the face of Ir", "r²SCAN": {"site_without_the_guest": {"neighbours": "9 Ir at a mean 2.71 Å"}, "guest_off_that_site_A": 0.51, "guest_to_neighbours_A": {"Ir": [2.8, 2.8, 2.8, 2.8, 2.8, 2.81, 3.07, 3.07, 3.07]}, "largest_move_of_the_host_A": 0.04, "guest_Bader_charge_e": 1.6, "change_in_work_function_eV": -0.28, "segregation_energy_eV": -0.72}, "change_in_work_of_separation_eV_per_guest": {"r²SCAN": -0.17, "PBEsol": -0.38, "RPBE": -0.19}, "at_this_coverage": {"r²SCAN": {"J_m2": -0.04, "percent_of_the_clean_work": -2.9}}, "agreement": "The methods agree on the sign. In r²SCAN, PBEsol and RPBE it lowers the work of this parting, which may not be the easiest. They span 0.21 eV, or 55% of the largest."}, "with_the_guest_on_the_face_of_the_other_material": "No value is given. In this cell a guest there can trade electrons with the wire, through the second interface, which it couldn't once they were parted. "}, "structure": {"about": "The lowest form at the interface, relaxed in r²SCAN, in Å, from the guest outwards. The interface is normal to z.", "cell": [[8.156, 4.709, 0.0], [-8.156, 4.709, 0.0], [0.0, 0.0, 22.631]], "atoms": "Mg 0.00 0.00 0.00; Ir 1.32 -0.80 2.18; Ir 0.03 1.55 2.18; Ir -1.36 -0.75 2.18; Ir -1.35 -2.35 0.02; Ir -1.36 2.35 0.03; Ir 2.71 0.00 0.02; Ir 1.36 2.35 -0.01; Ir -2.72 0.00 -0.01; Ir 1.36 -2.35 -0.01; Ir -1.37 0.79 -2.21; Ir 1.37 0.79 -2.22; Ir 0.00 -1.58 -2.21; Ir 0.00 3.12 -2.19; Ir 2.71 -1.56 -2.19; Ir -2.71 -1.56 -2.19; Ir -2.75 1.53 2.18; Ir 0.05 -3.15 2.19; Ir 2.70 1.61 2.19; Ir 1.31 3.90 2.19; Ir -4.03 -0.82 2.19; Ir 2.73 -3.09 2.19; Ir 4.08 0.78 -2.20; Ir -4.08 0.79 -2.20; Ir 0.00 1.57 -4.44; Ir 1.36 -0.79 -4.44; Ir 0.00 4.71 -0.02; Ir -1.36 -0.78 -4.44; Ir 4.08 -2.35 -0.02; Ir -4.08 -2.35 -0.02; Ir 4.14 -0.82 2.20; O 0.05 1.49 4.76; O 1.26 -0.79 4.76; O -1.32 -0.70 4.76; Al 2.70 0.00 4.23; Al -1.35 2.34 4.23; Al -1.36 -2.34 4.23; Ir -5.44 0.00 0.02; Ir 5.44 0.00 -0.01; Ir 2.72 1.57 -4.45; Ir -2.72 1.57 -4.45; Ir 0.00 -3.15 -4.45; O 2.75 1.65 4.74; O 0.05 -3.21 4.74; O -2.81 1.56 4.74; Al 0.00 0.00 5.93; Ir 5.38 1.54 2.19; Ir -5.44 -1.57 -2.20; Ir 5.44 -1.57 -2.20; Ir 1.36 3.92 -4.44; Ir 2.71 -3.14 -4.44; Ir -1.36 3.92 -4.44; Ir 4.07 -0.78 -4.44; Ir -4.08 -0.78 -4.44; Ir -2.71 -3.14 -4.44; O 2.75 -3.05 4.73; Al 1.36 2.35 5.65; O 1.27 3.91 4.73; Al 1.36 -2.36 5.65; Al -2.72 0.00 5.65; O -4.02 -0.86 4.73; O 4.13 -0.86 4.72; Ir 0.00 0.00 -6.62; Al -5.44 0.00 4.23; O 1.35 0.90 6.90; O 0.10 -1.62 6.90; O -1.46 0.72 6.90; Ir 2.72 0.00 -6.63; Ir -1.36 2.35 -6.63; Ir -1.36 -2.35 -6.63; Ir 6.80 -0.72 2.20; Ir 6.79 0.78 -2.20; Ir -6.80 0.78 -2.20; Ir 1.36 2.35 -6.67; Ir 1.36 -2.35 -6.67; Ir -2.72 0.00 -6.67; O 5.35 1.56 4.72; Al 4.08 2.35 5.90; Al 0.00 4.71 5.90; Al -4.08 2.35 5.90; O 2.63 -1.63 6.89; O 0.09 3.09 6.89; O -2.73 -1.46 6.89; Al 5.44 0.00 5.63; O 2.63 3.08 6.89; O 1.35 -3.82 6.89; O -3.98 0.73 6.89; O 4.17 0.73 6.88; Ir 4.08 -2.36 -6.62; Ir 4.08 2.35 -6.62; Ir 0.00 4.71 -6.62; Al 2.72 0.00 7.75; Al -1.36 2.36 7.75; Al -1.36 -2.36 7.75; O 6.83 -0.70 4.72; Ir -5.44 0.00 -6.63; Ir 5.43 0.00 -6.67; Al 1.36 2.35 8.23; Al 1.36 -2.36 8.23; Al -2.72 0.00 8.23; O 5.43 -1.46 6.88; Ir 1.36 0.72 -8.84; Ir -1.30 0.81 -8.84; Ir -0.06 -1.54 -8.84; O 1.45 -0.73 9.09; O -0.10 1.62 9.09; O -1.36 -0.90 9.09; Ir -0.06 3.17 -8.84; Ir 2.77 -1.54 -8.84; Ir -2.72 -1.64 -8.84; Al -5.44 0.00 7.75; O 2.73 1.46 9.09; O -2.63 1.63 9.09; O -0.10 -3.09 9.09; O 6.70 0.72 6.88; Ir 4.02 0.82 -8.84; Ir -2.72 3.07 -8.84; Ir -1.30 -3.90 -8.84; Ir -4.13 0.82 -8.84; Al 5.44 0.00 8.23; O 3.98 -0.74 9.08; O -1.36 3.81 9.08; O -2.63 -3.08 9.08; O -4.18 -0.74 9.09; Al 0.00 0.00 10.07; Ir -5.38 -1.54 -8.84; Al 2.72 0.00 10.33; Al -1.36 2.35 10.33; Al -1.36 -2.36 10.33; O -5.43 1.46 9.09; Al 0.00 4.71 10.07; Al 4.08 -2.36 10.07; Al 4.08 2.35 10.07; Ir -6.80 0.72 -8.84; Al 1.36 2.35 -10.88; Al 1.36 -2.36 -10.88; Al -2.72 0.00 -10.88; O -6.71 -0.73 9.09; O 1.32 0.70 11.24; O -1.27 0.79 11.24; O -0.06 -1.50 11.24; Al -5.44 0.00 10.33; O 2.81 -1.56 11.24; O -0.06 3.21 11.24; O -2.76 -1.65 11.24; O 4.02 0.86 11.24; O -2.76 3.05 11.24; O -1.27 -3.92 11.24; O -4.13 0.86 11.24; Al 5.44 0.00 -10.88; O -5.35 -1.56 11.24; O -6.84 0.70 11.24"}, "run_times": ["relaxations with the learned potential PET-MAD, which propose the guest's sites, 3 runs (108 to 152 atoms): 93 to 281 s each on 16 vCPUs (AMD EPYC, Intel Xeon).", "r²SCAN relaxation, 11 runs (108 to 153 atoms): 135 to 1,568 s each on 8 vCPUs (AMD EPYC, AMD EPYC 9755, Intel Xeon).", "r²SCAN single point, with a search for lower electronic states, in the DFT code, 3 runs (108 to 152 atoms): 302 to 825 s each on 16 vCPUs (AMD EPYC, Intel Xeon).", "PBEsol stresses of the perfect crystal, for its lattice, in the DFT code (1 atoms): 5 s on 16 vCPUs (AMD EPYC).", "PBEsol single point, with a search for lower electronic states, in the DFT code, 2 runs (108 to 152 atoms): 116 to 595 s each on 16 vCPUs (AMD EPYC).", "PBEsol single point, with a search for lower electronic states, in the DFT code, 2 runs (108 to 152 atoms): 22 to 34 s each on one H200.", "RPBE stresses of the perfect crystal, for its lattice, in the DFT code (1 atoms): 5 s on 16 vCPUs (AMD EPYC).", "RPBE single point, with a search for lower electronic states, in the DFT code, 2 runs (108 to 152 atoms): 447 to 529 s each on 16 vCPUs (AMD EPYC, Intel Xeon).", "RPBE single point, with a search for lower electronic states, in the DFT code, 4 runs (108 to 152 atoms): 30 to 49 s each on one H100.", "r²SCAN single point, with a search for lower electronic states, in the DFT code, 8 runs (152 to 153 atoms): 48 to 111 s each on one H100.", "PBEsol single point, with a search for lower electronic states, in the DFT code, 3 runs (152 atoms): 28 to 40 s each on one H100.", "r²SCAN relaxation (152 atoms): 748 s on 16 vCPUs (Intel Xeon).", "r²SCAN relaxation, 3 runs (152 atoms): 19 to 24 s each on one H100.", "r²SCAN single point, with a search for lower electronic states, in the DFT code (152 atoms): 72 s on one H200.", "RPBE single point, with a search for lower electronic states, in the DFT code (152 atoms): 35 s on one H200."]}